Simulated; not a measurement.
{"formula": "SrAu6Ge", "space_group": "R-3m", "property": "Bader charges", "method": {"name": "r²SCAN, with Bader's analysis of the density", "program": "our DFT code", "known_error": "In our tests on over 100 crystals, our DFT code's and VASP's mean charges of an element differed by 0.01 e in the median, and by about 0.3 e at most, in perchlorates, where our DFT code's match a calculation with all the electrons."}, "notes": ["A Bader charge is not an oxidation state: in a salt it's usually smaller, and in an alloy it also counts how the atoms share the space.", "Our own script averages the atoms' charges, and gives any maximum of the density on a bond between two like atoms of a non-metal or metalloid to those atoms.", "Electrons between the atoms, as in an electride, count as an atom's unless the density has a maximum there.", "The values leave out spin–orbit coupling."], "structure": {"cell": {"a": 6.881, "c": 12.913}, "sites": [["Sr", "3a", 0, 0, 0], ["Au", "18h", 0.1319, 0.8681, 0.2301], ["Ge", "3b", 0, 0, 0.5]], "relaxed_in": "r²SCAN", "starting_structure": "a calculated one from the Alexandria database"}, "values": {"mean_charges_e": {"Sr": 1.55, "Au": -0.36, "Ge": 0.64}, "mean_basin_volumes_Å3": {"Sr": 19.8, "Au": 23.7, "Ge": 14.7}}, "ground_state": {"method": "r²SCAN", "program": "our DFT code", "energy_above_hull_meV_per_atom": 81, "magnetic_order": "none"}, "run_times": {"this_property": ["Our DFT code, r²SCAN single point with Bader charges (8 atoms, 676 k-points): 45 s on 4 vCPUs (Intel Xeon)."]}}